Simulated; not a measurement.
{"formula": "Eu7H12Cl2", "space_group": "P-6", "property": "refractive index and optical absorption", "method": {"name": "r²SCAN by independent particles, moved to HSE06's gap, without excitons, local fields, phonons or spin–orbit coupling", "program": "dft", "known_error": "We have no test on magnets, and in our tests on 54 other crystals with direct gaps over 1.2 eV, it missed the refractive index measured below the gap by 3% on average."}, "notes": ["The onsets share the error of HSE06's gap. In our tests on three rock-salt chalcogenides of divalent europium, HSE06's gap was 1 to 1.5 eV narrower than the measured one, and we have no test on its other compounds.", "Coordinates of k are in the reciprocal axes of the conventional cell.", "The remaining notes are on the crystal's structure and ground state.", "r²SCAN can make the volume of a compound of divalent Eu 5% too small.", "r²SCAN puts europium's filled 4f states too high, so the real gap may be much wider than r²SCAN's.", "r²SCAN can choose the wrong magnetic order, or give one to a crystal that really has none."], "caution": "Some of these results are doubtful; see the notes after them.", "values": {"refractive_index_at_long_wavelengths": 2.29, "electronic_permittivity": 5.24, "refractive_index_at_589_nm": 2.7, "refractive_index_at_589_nm_by_polarisation": {"across c": 2.72, "along c": 2.67}, "birefringence_at_long_wavelengths": 0.03, "birefringence_at_589_nm": 0.048, "abbe_number": null, "onset_of_direct_absorption_at_1_per_μm_eV": 2.33, "onset_above_band_gap_eV": 0.0, "onset_of_direct_absorption_at_10_per_μm_eV": 2.48, "direct_absorption_at_589_nm_per_μm": 0, "efficiency_of_an_ideal_solar_cell_0.5_μm_thick_by_direct_absorption_percent": 15.7}, "structure": {"cell": {"a": 9.683, "c": 3.821}, "sites": [["Eu", "1a", 0, 0, 0], ["Eu", "3j", 0.4097, 0.1094, 0], ["Eu", "3k", 0.1161, 0.7161, 0.5], ["H", "3j", 0.1203, 0.2768, 0], ["H", "3j", 0.4268, 0.3693, 0], ["H", "3k", 0.0492, 0.4376, 0.5], ["H", "3k", 0.2163, 0.1131, 0.5], ["Cl", "1c", "1/3", "2/3", 0], ["Cl", "1f", "2/3", "1/3", 0.5]], "relaxed_in": "r²SCAN", "starting_structure": "a guess, made by putting other elements into another crystal's structure, and relaxing or resizing it with learned potentials"}, "ground_state": {"method": "r²SCAN", "program": "dft", "energy_above_hull_meV_per_atom": 0, "magnetic_order": "ferromagnetic"}, "notes_on_the_results": {"notes": ["Every transition is moved up by 1.62 eV, which makes the least direct gap 2.33 eV, as in HSE06. That is also its band gap.", "The transition across r²SCAN's least direct gap, at a point near k = (0.16, 0.16, 0), is weak: its Kane energy 2|p|²/m is 0.08 eV, as a mean over polarisations (0.09 across c and 0.07 along c). That is summed over the 9 transitions within about 0.03 eV of the lowest. No transition at that point up to 3.0 eV higher has a mean Kane energy of 1 eV.", "Up to 9 eV, the mean ε₂, smoothed by 0.1 eV, has peaks of 7.5 at 2.7 eV and 6.0 at 7.2 eV.", "The mean index rises by 0.9198 from 656 to 486 nm, for an Abbe number of 1.9, which doesn't count, since the crystal absorbs at or near those wavelengths.", "Sunlight (AM1.5G) offers 8.5 mA/cm² above the band gap of 2.33 eV, of which a film 500 nm thick on a mirror, with no reflection at its front, absorbs 8.4. With only the radiative loss of a perfect absorber with that gap, a film's efficiency would be 15.7%. That is as uncertain as the absorption near the edge.", "The shift exceeds the gap that it corrects, so the strength of the absorption near the edge is uncertain. Where that absorption is strong, the index is uncertain too, even at long wavelengths. In a magnet one shift for all transitions is crude, and those within an ion's own shell, which colour many such crystals, are missing. r²SCAN misplaces the f levels of Eu, so the transitions from or to them are unreliable."]}, "run_times": {"this_property": ["HSE06 single point with band energies (21 atoms, 54 k-points, bands at 7 k-points, spin-polarised): 89 s on 16 vCPUs (AMD EPYC).", "r²SCAN single point with independent-particle optics (21 atoms, 160 k-points, 247 bands, k·p interpolation between the k-points, spin-polarised): 2.1 min on 16 vCPUs (Intel Xeon).", "r²SCAN single point with independent-particle optics (21 atoms, 160 k-points, 1 k-point for the optics, 112 empty bands, spin-polarised): 88 s on 16 vCPUs (Intel Xeon).", "Together these used 81 vCPU-minutes."]}}